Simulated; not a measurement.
{"formula": "YPtSi", "space_group": "P-6m2", "property": "optical response and colour of a metal", "method": {"name": "r²SCAN", "program": "dft", "known_error": "In our tests on 21 metals, its reflectance near 633 nm missed the measured one by 4 percentage points in the median, but by 19 to 28 in copper, TiN and AuAl₂, and in an earlier test by 38 in VN."}, "notes": ["The spectrum is that of independent particles, without local fields or spin–orbit coupling. The free electrons' damping isn't calculated, but taken as 0.1 eV. The transitions between bands are smeared by 0.1 eV, and their lifetimes, which would smooth peaks and dips, are left out.", "A reflectance is a flat surface's at normal incidence, and the colour is that of its mirror reflection in daylight. They and ε are means over polarisations. The film is free-standing and has that mean ε, and the sunlight is AM1.5G. The sphere is far smaller than the wavelength, and a value for a range is a mean over photon energy. The dip is the lowest clear local minimum from 390 to 750 nm, and its place is only rough.", "The lowest plasmon is taken as the first energy at which ε₁ rises through zero with an ε₂ under 2, or under 5 if that zero is sharp. The strongest peak of energy loss can lie far higher."], "caution": "The crystal's structure or ground state is in some doubt; see the notes after the results.", "values": {"unscreened_plasma_energy_of_free_electrons_eV": 5.4, "least_unscreened_plasma_energy_over_polarisations_eV": 4.5, "polarisation_of_plasmon_and_onset": "across c", "lowest_plasmon_eV": 3.0, "interband_onset_eV": null, "width_of_clear_window_above_plasmon_eV": 0.0, "reflectance_percent": {"450 nm": 45, "550 nm": 59, "633 nm": 62, "650 nm": 61}, "permittivity_at_633_nm": {"ε1": -10, "ε2": 12}, "dip_in_reflectance": {"wavelength_nm": 400, "reflectance_percent": 16}, "interband_ε2": {"0.5 eV": 5.8, "0.75 eV": 24, "1 eV": 29, "1.25 eV": 22, "1.5 eV": 17, "2 eV": 10, "3 eV": 3.5, "5 eV": 9.0}, "plasmonic_quality_−ε1/ε2_at_633_nm": 0.85, "colour_CIELAB": {"L*": 81, "a*": -2, "b*": 14, "C*": 14}, "sunlight_absorbed_by_an_opaque_piece_percent": 41, "daylight_through_a_10_nm_film_percent": 48, "width_of_hyperbolic_range_eV": 0.0, "absorption_of_a_small_sphere_in_water_um2_per_um3": {"400 to 700 nm": 32, "700 to 1350 nm": 6.8}, "mean_interband_ε2_from_800_to_2500_nm": 21}, "structure": {"cell": {"a": 4.147, "c": 4.016}, "sites": [["Y", "1a", 0, 0, 0], ["Pt", "1d", "1/3", "2/3", 0.5], ["Si", "1f", "2/3", "1/3", 0.5]], "relaxed_in": "r²SCAN", "starting_structure": "a calculated one from the Alexandria database"}, "ground_state": {"method": "r²SCAN", "program": "dft", "energy_above_hull_meV_per_atom": 44, "magnetic_order": "none"}, "notes_on_the_results": {"notes": ["The free electrons' plasma energy is 5.40 eV (5.8 across c and 4.5 along c). The plasmon is given for light polarised across c, where the crystal conducts best. With the transitions between bands, the lowest plasmon lies at 3.00 eV, where that polarisation's ε₁ rises through zero and ε₂, with the free electrons' part, is 1.9. By axis, the lowest plasmons are: 3.00 eV across c and none under 8 eV (a zero at 1.07 eV is too damped) along c.", "Up to 8 eV, the mean ε₂ of the transitions between bands has local peaks of 30 at 1.0 eV and 9.4 at 5.2 eV. For light polarised across c, the ε₂ of the transitions between bands is already over 1 at 0.3 eV, the lowest energy that is looked at, so no onset is given. It is over 1 at the plasmon, so no clear window, in which it would stay under 1, opens there.", "At 633 nm, by axis, ε is −16 + 14i across c and 1.1 + 8.2i along c. Depending on the polarisation, it reflects 74% across c and 36% along c, a contrast of 38 points.", "Between 0.5 and 5 eV, a small sphere of it in water absorbs with its most prominent peak at 2.77 eV, where its cross-section for each volume is 63 μm² per μm³ and ε is −2.4 + 3.1i for the polarisation that absorbs most. The sphere's plasmon needs ε₁ near −3.5 and a small ε₂.", "From 1.82 eV to 2.99 eV, ε₁ is negative for one polarisation and positive for another, and that is the widest of several such stretches. But to count as hyperbolic it has to be larger in size than ε₂ in both, and no such range is 0.05 eV wide. Within that stretch it comes nearest at 2.48 eV, where ε is −5.6 + 4.3i across c and 5.8 + 7.2i along c.", "The remaining notes are on the crystal's structure and ground state.", "The crystal lies 44 meV per atom above another structure of this formula, one built by analogy with a form of YPdSi, in space group Pmmn.", "Another structure of this formula, one from the Materials Project in space group Pnma, lies 36 meV per atom below the crystal."]}, "run_times": {"this_property": ["r²SCAN single point with independent-particle optics (3 atoms, 11×11×11 k-mesh, 46 bands, k·p interpolation between the k-points): 41 s on 4 vCPUs (Intel Xeon)."]}}